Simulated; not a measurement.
{"material": "amorphous SiO₂/largely crystalline HfO₂ with an oxide layer of Mg", "family": "dipole layers between amorphous silica and largely crystalline hafnia", "design": {"dopant": "Mg", "codopant": null, "share": 50}, "added_cations_1e14_per_cm2": {"Mg": 7.26}, "method": "Learned potentials made this structure. NEP89 quenched the two films, and PET-MAD relaxed them, and then, with every mass set to 25 u, melted the middle of the stack at 5000 K, held it at 3200 K for 4.5 ps, cooled it to 1400 K in 9 ps and then to 100 K, and relaxed it. r²SCAN at 500 eV (PAW, Γ point, dipole correction) then relaxed it for up to 12 steps, towards 0.12 eV/Å. Atoms tagged 0 stayed where the potentials put them, and those tagged 2 moved as one body. A threshold shift is the vacuum step of a blank, which is the same stack with a layer of HfO₂, less this stack's.", "check_against_measurements": "This method missed its check: for six elements, differences between mean shifts were 0.32 V off, where 0.25 was allowed and predicting no change gives 0.44. That supports a large change's direction, and not its size. The other quantities are unchecked.", "limits": "There is no silicon channel, gate metal or fixed charge, and the layer was put at the interface by hand. The potentials have no explicit long-range electrostatics. PET-MAD's energies favour large dipoles more than r²SCAN's do, so it probably exaggerates differences between layers. The slab's free faces can set its gap.", "note": "This is one small glass. Its step scatters by about 0.8 V from glass to glass, so only the mean of many is a prediction. A state's shares are as the DFT code divides it among the atoms, and another division would give other shares.", "caution": "Some of these results are doubtful; see the notes after them.", "zero_of_the_shifts": "The blank only adds HfO₂ to HfO₂, which should shift nothing, yet its vacuum step lies 0.26 ± 0.05 V from that of the stack with no layer, for an unknown cause. So the zero of these shifts is unsure by about that much, and those from the blank were mostly more negative than the measured ones.", "threshold_shift_of_all_cells_V": {"mean": -0.404, "standard_error": 0.085, "cells": 128, "mean_from_the_stack_with_no_layer": -0.139}, "r2SCAN": {"vacuum_step_hafnia_less_silica_eV": -1.517, "slab_gap_eV": 4.107, "highest_filled_state_shares": {"O": 0.95, "Si": 0.03, "Hf": 0.0, "Mg": 0.01}, "lowest_empty_state_shares": {"O": 0.42, "Si": 0.0, "Hf": 0.54, "Mg": 0.04}, "threshold_shift_V": 0.347, "largest_force_left_eV_per_angstrom": 0.106, "dopants": {"Mg": {"effective_coordination_number": 3.97, "oxygen_bond_angstrom": 2.006, "share_of_its_oxygens_on_Si": 0.42, "share_of_its_oxygens_on_Hf": 0.77}}, "Si_O_Si_bridges": 42, "oxygens_on_one_Si": 12, "O_O_bonds": 0}, "structure_from_the_learned_potentials": {"cell_angstrom": [10.5, 10.5, 28.0], "elements": "O O O O O Si Si O O O O O O O Si O O Si O O O Si Si Si Si O O Si O O O Si O Si O O O O O O O Si O O O Si O Si O O Si Si O O Si O Si O O Si Si O O O Si O Si O O Si O Si Hf Hf Hf Hf Hf O O O O Hf O O Hf O Hf Hf Hf O O O O Hf O Hf O O O O O O O O O O O O O O O Hf Hf O Hf O Hf O O O Hf O Hf O O O O Hf O Hf O Hf Hf Hf O O O O O O O O O Hf Mg Mg O Mg O O Mg O O O Mg Mg O O Mg Mg", "tags": "1110111100111110000111101000101100000110110110000100000100101100011000012121212121222121221112221112222122112112122122121111221111112122122122111111111111111111", "positions_angstrom": [[6.719, 8.183, 14.108], [2.427, 7.587, 10.522], [2.141, 4.883, 10.193], [6.349, 4.383, 5.866], [6.853, 8.549, 9.812], [5.455, 7.419, 13.431], [1.827, 6.193, 11.126], [7.496, 3.737, 12.049], [3.03, 7.819, 6.219], [0.044, 4.913, 8.597], [10.184, 0.148, 10.229], [6.353, 1.614, 13.089], [9.331, 8.497, 12.379], [4.845, 3.527, 12.634], [0.373, 10.045, 14.449], [4.617, 9.996, 6.387], [5.6, 1.878, 5.873], [1.66, 4.864, 8.653], [2.139, 3.711, 7.621], [8.14, 6.541, 11.181], [0.249, 6.448, 11.3], [6.153, 2.862, 11.985], [2.465, 8.843, 9.515], [7.954, 4.515, 6.131], [6.712, 7.081, 10.662], [3.749, 8.804, 8.568], [10.024, 2.492, 7.552], [2.183, 3.877, 6.0], [5.976, 2.518, 10.406], [4.959, 3.397, 7.946], [6.065, 6.247, 17.248], [9.076, 3.493, 11.731], [3.728, 3.622, 5.57], [8.817, 10.15, 6.267], [9.662, 0.844, 5.535], [1.021, 2.878, 5.405], [1.15, 9.013, 8.565], [1.336, 1.854, 11.156], [6.316, 6.314, 9.283], [2.187, 6.271, 8.058], [2.547, 6.028, 12.538], [2.793, 1.161, 10.904], [5.723, 0.973, 8.345], [9.61, 8.209, 9.757], [3.53, 1.056, 12.322], [6.803, 7.678, 8.418], [1.872, 5.429, 5.591], [10.202, 9.527, 9.049], [5.679, 7.827, 7.249], [1.46, 0.226, 15.432], [5.149, 3.364, 6.318], [10.038, 2.383, 5.924], [9.385, 9.998, 7.768], [8.171, 4.303, 7.746], [5.798, 0.552, 6.763], [3.575, 1.93, 9.714], [9.48, 3.697, 8.494], [8.848, 3.365, 5.384], [9.295, 1.823, 12.124], [4.233, 8.568, 7.054], [9.491, 7.478, 11.193], [9.245, 3.384, 10.09], [7.244, 10.468, 6.384], [8.555, 5.945, 5.614], [9.135, 7.288, 6.333], [2.552, 10.126, 10.475], [5.054, 2.242, 9.11], [8.223, 7.359, 7.692], [0.26, 7.228, 6.511], [1.817, 6.752, 6.547], [8.934, 8.699, 5.532], [0.075, 0.919, 11.589], [1.111, 1.445, 22.179], [7.981, 2.851, 17.132], [3.705, 3.195, 21.094], [0.49, 8.649, 18.567], [8.954, 6.695, 21.071], [3.952, 3.241, 19.084], [2.589, 4.944, 20.799], [8.236, 2.961, 15.169], [7.834, 4.946, 20.786], [4.967, 4.947, 18.515], [5.076, 3.199, 22.568], [7.518, 10.19, 22.604], [6.37, 1.444, 22.19], [9.578, 1.458, 16.986], [3.706, 6.697, 21.092], [8.518, 10.177, 17.045], [8.952, 10.195, 21.07], [2.262, 3.193, 22.616], [8.6, 4.812, 17.113], [9.166, 3.098, 18.948], [3.426, 1.684, 17.168], [6.371, 4.945, 22.188], [10.32, 3.195, 22.546], [1.115, 4.943, 22.181], [2.448, 6.531, 15.129], [4.479, 0.311, 15.274], [4.202, 10.236, 18.758], [5.115, 1.451, 20.609], [5.116, 8.445, 20.608], [7.519, 6.695, 22.602], [2.261, 6.696, 22.608], [1.451, 10.476, 18.408], [7.835, 8.444, 20.784], [10.363, 1.448, 20.59], [6.926, 0.961, 17.394], [6.206, 3.358, 17.953], [10.363, 8.449, 20.591], [7.124, 8.744, 16.814], [3.722, 4.931, 16.942], [6.372, 8.443, 22.186], [0.716, 6.96, 16.056], [7.519, 3.196, 22.604], [1.114, 8.446, 22.179], [9.138, 6.633, 15.311], [3.704, 10.198, 21.091], [5.075, 10.198, 22.563], [0.523, 4.903, 16.212], [2.26, 10.196, 22.612], [2.968, 10.209, 16.762], [8.825, 6.654, 18.919], [4.316, 1.778, 13.921], [9.724, 8.426, 17.015], [10.322, 6.696, 22.546], [5.075, 6.697, 22.568], [0.524, 0.12, 12.93], [8.015, 6.844, 17.114], [5.102, 6.028, 14.288], [4.207, 6.616, 16.027], [1.846, 8.464, 17.026], [10.337, 4.839, 18.277], [8.952, 3.196, 21.071], [0.268, 1.587, 18.579], [2.587, 1.448, 20.796], [10.363, 4.944, 20.593], [9.215, 10.224, 14.867], [2.59, 8.449, 20.798], [5.113, 4.95, 20.608], [9.334, 10.146, 18.91], [10.319, 10.201, 22.545], [7.834, 1.445, 20.793], [0.802, 6.606, 18.188], [4.986, 1.631, 18.39], [2.384, 7.726, 13.531], [3.625, 4.751, 13.519], [5.638, 7.085, 11.859], [9.458, 4.58, 14.805], [9.87, 4.254, 12.866], [1.186, 3.275, 18.165], [4.93, 8.394, 18.604], [4.041, 6.696, 19.016], [0.692, 8.428, 14.416], [4.38, 8.528, 16.68], [8.694, 8.174, 14.101], [8.23, 1.542, 13.843], [3.186, 3.197, 14.677], [4.196, 8.35, 13.821], [5.665, 9.29, 15.401], [2.47, 3.447, 16.543]]}, "structure_after_r2SCAN": {"cell_angstrom": [10.5, 10.5, 28.0], "elements": "O O O O O Si Si O O O O O O O Si O O Si O O O Si Si Si Si O O Si O O O Si O Si O O O O O O O Si O O O Si O Si O O Si Si O O Si O Si O O Si Si O O O Si O Si O O Si O Si Hf Hf Hf Hf Hf O O O O Hf O O Hf O Hf Hf Hf O O O O Hf O Hf O O O O O O O O O O O O O O O Hf Hf O Hf O Hf O O O Hf O Hf O O O O Hf O Hf O Hf Hf Hf O O O O O O O O O Hf Mg Mg O Mg O O Mg O O O Mg Mg O O Mg Mg", "tags": "1110111100111110000111101000101100000110110110000100000100101100011000012121212121222121221112221112222122112112122122121111221111112122122122111111111111111111", "positions_angstrom": [[6.852, 8.196, 13.969], [2.433, 7.627, 10.538], [2.17, 4.888, 10.18], [6.349, 4.383, 5.866], [6.848, 8.555, 9.802], [5.564, 7.43, 13.362], [1.85, 6.202, 11.1], [7.573, 3.801, 12.033], [3.03, 7.819, 6.219], [0.044, 4.913, 8.597], [10.184, 0.167, 10.202], [6.419, 1.671, 13.029], [9.486, 8.558, 12.32], [4.917, 3.588, 12.547], [0.511, 10.127, 14.358], [4.617, 9.996, 6.387], [5.6, 1.878, 5.873], [1.66, 4.864, 8.653], [2.139, 3.711, 7.621], [8.16, 6.605, 11.233], [0.268, 6.436, 11.24], [6.236, 2.921, 11.93], [2.467, 8.868, 9.511], [7.954, 4.515, 6.131], [6.742, 7.087, 10.643], [3.749, 8.804, 8.568], [10.024, 2.492, 7.552], [2.183, 3.877, 6.0], [6.064, 2.561, 10.358], [4.959, 3.397, 7.946], [6.228, 6.365, 17.122], [9.14, 3.519, 11.7], [3.728, 3.622, 5.57], [8.817, 10.15, 6.267], [9.662, 0.844, 5.535], [1.021, 2.878, 5.405], [1.15, 9.013, 8.565], [1.354, 1.911, 11.054], [6.374, 6.298, 9.274], [2.187, 6.271, 8.058], [2.59, 6.06, 12.5], [2.81, 1.197, 10.872], [5.723, 0.973, 8.345], [9.599, 8.204, 9.722], [3.535, 1.092, 12.296], [6.803, 7.678, 8.418], [1.872, 5.429, 5.591], [10.202, 9.527, 9.049], [5.679, 7.827, 7.249], [1.601, 0.314, 15.331], [5.149, 3.364, 6.318], [10.038, 2.383, 5.924], [9.385, 9.998, 7.768], [8.171, 4.303, 7.746], [5.798, 0.552, 6.763], [3.626, 1.967, 9.718], [9.48, 3.697, 8.494], [8.848, 3.365, 5.384], [9.345, 1.853, 12.097], [4.233, 8.568, 7.054], [9.539, 7.496, 11.167], [9.262, 3.362, 10.07], [7.244, 10.468, 6.384], [8.555, 5.945, 5.614], [9.135, 7.288, 6.333], [2.558, 10.164, 10.447], [5.094, 2.258, 9.106], [8.223, 7.359, 7.692], [0.26, 7.228, 6.511], [1.817, 6.752, 6.547], [8.934, 8.699, 5.532], [0.118, 0.966, 11.527], [1.322, 1.563, 22.038], [8.129, 2.955, 17.011], [3.916, 3.313, 20.953], [0.649, 8.745, 18.425], [9.164, 6.813, 20.93], [4.141, 3.349, 18.951], [2.8, 5.062, 20.658], [8.338, 3.05, 15.057], [8.045, 5.064, 20.646], [5.139, 5.049, 18.378], [5.287, 3.317, 22.427], [7.729, 10.307, 22.463], [6.581, 1.561, 22.05], [9.732, 1.557, 16.837], [3.917, 6.815, 20.951], [8.675, 10.278, 16.917], [9.162, 10.313, 20.929], [2.473, 3.31, 22.474], [8.757, 4.913, 17.0], [9.337, 3.195, 18.81], [3.581, 1.778, 17.051], [6.582, 5.063, 22.047], [10.531, 3.312, 22.405], [1.326, 5.06, 22.04], [2.592, 6.623, 15.023], [4.633, 0.4, 15.173], [4.381, 10.343, 18.639], [5.326, 1.569, 20.468], [5.327, 8.563, 20.466], [7.73, 6.813, 22.461], [2.472, 6.813, 22.467], [1.619, 10.572, 18.275], [8.046, 8.562, 20.642], [10.573, 1.566, 20.448], [7.086, 1.059, 17.306], [6.334, 3.468, 17.738], [10.574, 8.567, 20.45], [7.297, 8.847, 16.617], [3.859, 5.034, 16.846], [6.583, 8.56, 22.045], [0.872, 7.048, 15.928], [7.73, 3.314, 22.463], [1.325, 8.564, 22.038], [9.289, 6.719, 15.199], [3.915, 10.316, 20.95], [5.286, 10.316, 22.422], [0.666, 4.989, 16.095], [2.471, 10.313, 22.471], [3.131, 10.295, 16.654], [8.99, 6.791, 18.782], [4.385, 1.861, 13.834], [9.893, 8.546, 16.875], [10.532, 6.814, 22.404], [5.286, 6.814, 22.426], [0.646, 0.188, 12.842], [8.169, 6.941, 16.984], [5.221, 6.059, 14.235], [4.331, 6.726, 15.948], [2.021, 8.542, 16.907], [10.512, 4.93, 18.136], [9.163, 3.314, 20.93], [0.425, 1.675, 18.43], [2.798, 1.565, 20.655], [10.574, 5.061, 20.452], [9.353, 10.304, 14.766], [2.801, 8.566, 20.657], [5.324, 5.068, 20.467], [9.512, 10.265, 18.778], [10.53, 10.319, 22.404], [8.045, 1.562, 20.652], [0.958, 6.698, 18.047], [5.156, 1.739, 18.249], [2.521, 7.816, 13.409], [3.719, 4.823, 13.458], [5.627, 7.061, 11.795], [9.582, 4.661, 14.697], [9.986, 4.288, 12.784], [1.35, 3.363, 18.054], [5.133, 8.511, 18.467], [4.228, 6.817, 18.87], [0.845, 8.517, 14.318], [4.552, 8.64, 16.565], [8.808, 8.255, 14.021], [8.293, 1.584, 13.791], [3.28, 3.277, 14.6], [4.337, 8.398, 13.767], [5.806, 9.367, 15.234], [2.627, 3.538, 16.456]]}, "notes_on_the_results": {"known_limit": "The melt's height was fixed by an assumed volume for each oxide, mostly near its crystal's, so the added thickness largely repeats that input, and says little about which volumes suit a glass. Also, the blank's own HfO₂ opens about two Si–O–Si bridges a cell, and leaves about four more oxygens on one Si, so a gain in bridges against the blank needn't mean that a layer makes any. "}, "run_times": ["melt and quench of 2 cells with the learned potential PET-MAD, 64 runs (160 atoms): 1,959 to 4,689 s each on 4 vCPUs (AMD EPYC, Intel Xeon).", "r²SCAN relaxation, 128 runs (160 atoms): 95 to 532 s each on 16 vCPUs (AMD EPYC, Intel Xeon).", "HSE06 single point, 4 runs (160 atoms): 400 to 609 s each on 16 vCPUs (AMD EPYC, Intel Xeon)."]}